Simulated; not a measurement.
{"formula": "Sc4CoAl", "space_group": "F-43m", "property": "a calculation that gave no result", "of": {"calculation": "magnetocrystalline anisotropy", "settings": {"functional": "r2SCAN", "self-consistent": false}}, "method": {"name": "magnetocrystalline anisotropy, for the crystal as relaxed in r²SCAN", "program": "dft"}, "notes": ["The remaining notes are on the crystal's structure and ground state.", "r²SCAN puts the magnetic metals Cr, Fe and Co too low in energy beside many of their compounds, so one that has been made can seem unstable, most of all where that element is among its competing phases."], "caution": "The crystal's structure or ground state is in some doubt; see the notes after the results.", "structure": {"cell": {"a": 12.419}, "sites": [["Sc", "16e", 0.1, 0.1, 0.1], ["Sc", "24f", 0.3101, 0, 0], ["Sc", "24g", 0.5579, 0.25, 0.25], ["Co", "16e", 0.8908, 0.8908, 0.8908], ["Al", "16e", 0.3297, 0.3297, 0.3297]], "relaxed_in": "r²SCAN", "starting_structure": "a calculated one from the Alexandria database"}, "ground_state": {"method": "r²SCAN", "program": "dft", "energy_above_hull_meV_per_atom": 13, "magnetic_order": "ferrimagnetic", "kind_of_order_is_decided_in_this_method": false}, "notes_on_the_results": {"notes": ["The anisotropy is not settled, since the spins' response to spin–orbit coupling could not be solved.", "The remaining notes are on the crystal's structure and ground state.", "The magnetic order is undecided, since the lowest states are too close to rank with confidence. DFT often gives a metal weak moments that the real one lacks, so this one's may not be real."]}, "run_times": {"this_calculation": ["r²SCAN single point with force-theorem magnetic anisotropy, stopped by an error (24 atoms, 5×5×5 k-mesh, spin-polarised): 1.7 min on 16 vCPUs (AMD EPYC)."]}}